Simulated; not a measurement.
{"formula": "C6H7IO3", "space_group": "P2_1", "property": "band gap under pressure", "method": {"name": "r²SCAN+rVV10, from cells of slightly less and more volume with the shape and atoms relaxed, at 0 K", "program": "dft", "known_error": "In our tests of r²SCAN on nine mostly stiff crystals without moments, the gap's dE/d ln V was on average 1.0 eV from the measured one and its dE/dP 7 meV per GPa, though a soft crystal's error per GPa can be many times that."}, "notes": ["Its molecules, chains or layers are only weakly bound to one another, so the modulus, and any slope per GPa, is rough.", "The slopes leave out spin–orbit coupling, which can change them.", "The remaining notes are on the crystal's structure and ground state.", "In a crystal of molecules, the gap in r²SCAN+rVV10 was typically 35 to 45% narrower than by G₀W₀ in our tests."], "structure": {"cell": {"a": 6.2, "b": 7.218, "c": 8.13, "beta": 100.29}, "sites": [["C", "2a", 0.0046, 0, 0.2349], ["C", "2a", 0.1018, 0.9335, 0.4116], ["C", "2a", 0.1705, 0.9791, 0.1189], ["C", "2a", 0.3184, 0.0297, 0.4706], ["C", "2a", 0.3894, 0.0641, 0.1869], ["C", "2a", 0.4529, 0.0824, 0.3665], ["H", "2a", 0.0266, 0.3654, 0.3957], ["H", "2a", 0.1066, 0.0366, -0.0044], ["H", "2a", 0.1375, 0.7845, 0.4019], ["H", "2a", 0.1392, 0.4142, 0.8102], ["H", "2a", 0.2194, 0.6904, 0.8109], ["H", "2a", 0.2004, 0.8312, 0.1003], ["H", "2a", 0.3858, 0.6381, 0.5874], ["O", "2a", 0.0528, 0.4596, 0.4836], ["O", "2a", 0.0629, 0.6883, 0.7611], ["O", "2a", 0.4853, 0.6153, 0.907], ["I", "2a", 0.4129, 0.0702, 0.7276]], "relaxed_in": "r²SCAN+rVV10", "starting_structure": "a measured one from the Crystallography Open Database"}, "values": {"gap_slope_with_pressure_meV_per_GPa": -260, "gap_slope_with_log_volume_eV": 3.71, "least_direct_gap_slope_with_log_volume_eV": 3.75, "hydrostatic_bulk_modulus_GPa": 14.3}, "ground_state": {"method": "r²SCAN+rVV10", "program": "dft", "energy_above_hull_meV_per_atom": 261, "band_gap_eV": 2.78, "band_gap_with_spin_orbit_eV": 2.72, "magnetic_order": "none"}, "notes_on_the_results": {"notes": ["With 2% less and more volume (steps of 0.02 in ln V), and the shape and atoms relaxed, the pressure changes by +0.31 and −0.26 GPa, which is a bulk modulus of 14.3 GPa. Each 1% of volume changes a by 0.25%, b by 0.55% and c by 0.20%, and the angles too.", "The r²SCAN+rVV10 gap changes by −76 meV when squeezed and by +73 meV when stretched, so dE/d ln V is 3.71 eV and dE/dP is −259.8 meV per GPa.", "The least direct gap changes by −76 meV when squeezed and by +74 meV when stretched, so its dE/d ln V is 3.75 eV and its dE/dP is −262.0 meV per GPa.", "The remaining notes are on the crystal's structure and ground state.", "Its volume ends 8% smaller than in the measured structure from which it began. The calculation leaves out thermal and zero-point expansion."]}, "run_times": {"this_property": ["r²SCAN+rVV10 relaxation in a fixed cell, 9 runs (34 atoms, 120 k-points): from 25 s (4 steps) to 56 s (5 steps) on 16 vCPUs, summing to 6.0 min.", "r²SCAN+rVV10 single point with band energies, 3 runs (34 atoms, 30 k-points, bands at 39 k-points): 9 to 10 s each on 16 vCPUs (AMD EPYC), summing to 28 s.", "Together these used 1.7 vCPU-hours."]}}